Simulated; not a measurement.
{"formula": "NaLa2RuO6", "space_group": "P2_1/c", "property": "lattice thermal conductivity", "of": {"temperature_K": 600}, "method": {"name": "the phonons' Boltzmann equation with three-phonon, four-phonon and isotope scattering but none by spins, and wave-like tunnelling between branches, on forces from r²SCAN", "program": "The DFT code, phono3py 4.13 and FourPhonon 1.3, with our own scripts for the force constants", "known_error": "In our test of r²SCAN near 300 K on 7 crystals with such strongly damped phonons, it was typically a factor of 1.4 from the measured value, and mostly too low. None of those was a metal or a magnet, or held hydrogen."}, "notes": ["The conductivity is a mean over directions, for the perfect lattice as it is at 0 K, whether or not that survives to this temperature.", "The force constants were fitted to the forces in 70 randomly displaced supercells, with Born charges found by perturbation theory with PBEsol+U, on the crystal as relaxed in that, with a U of 3.5 eV on Ru.", "The forces are those of the antiferromagnetic state that was calculated, at 0 K. Heat that the spins carry is left out, and so is their scattering of phonons. That scattering would lower the lattice's part, above all where the spins are disordered. In our test at 300 K, MnF₂, MnO and MnTe, and NiO and Fe₂O₃ with a U, came out at 0.7 to 1.4 times their measured conductivities, but Cr₂O₃ at 3.4 times.", "The strongest bonds set the cubic forces' share, which says little of a loosely held atom.", "The carriers' medians are weighted by the heat that each mode carries, and that of the free path needn't be the product of the other two. These medians follow whichever modes still carry the heat, so more scattering can raise them.", "Branches are counted from the lowest at each wavevector.", "The phonons' mesh has 315 wavevectors, and a listed mode's share of the heat is that of all its equivalent wavevectors together. The modes nearest Γ also stand for the longer waves that the mesh misses, so their shares, and those of the lowest frequencies, depend on the mesh.", "Tunnelling between branches is in the conductivity, and is left out of the shares of the heat and of the medians.", "The heat capacity and the diffusivity too are the vibrations' alone.", "Wavevectors q are in the reciprocal axes of the conventional cell.", "The remaining notes are on the crystal's structure and ground state.", "r²SCAN can choose the wrong magnetic order, or give one to a crystal that really has none."], "caution": "Some of these results are doubtful; see the notes after them.", "values": {"conductivity_W_per_m_K": 1.7, "conductivity_by_axis_W_per_m_K": {"a": 1.7, "b": 1.6, "c": 1.6}, "principal_conductivities_W_per_m_K": [1.6, 1.6, 1.8], "isotopically_pure_conductivity_W_per_m_K": 1.7, "conductivity_in_100_nm_grains_W_per_m_K": 1.4, "conductivity_by_axis_within_one_100_nm_grain_W_per_m_K": {"a": 1.4, "b": 1.4, "c": 1.4}, "frequency_below_which_heat_is_carried_in_100_nm_grains_cm-1": {"50%": 54, "90%": 188}, "percent_of_heat_by_the_lowest_three_branches_in_100_nm_grains": 75, "lattice_thermal_diffusivity_mm2_per_s": 0.57, "isochoric_heat_capacity_MJ_per_m3_K": 2.93, "heat_carriers": {"median_free_path_nm": 18, "median_speed_km_per_s": 2.8, "median_lifetime_ps": 4.9, "percent_of_heat_capacity_that_carries_half_the_heat": 0.37}, "frequency_below_which_heat_is_carried_cm-1": {"50%": 47, "90%": 153}, "percent_of_heat_by_frequency_cm-1": {"0 to 50": 55, "50 to 100": 30, "100 to 150": 4, "150 to 200": 2, "200 to 250": 1, "250 to 300": 1, "300 to 350": 1, "350 to 400": 1, "over 400": 4}, "percent_of_heat_by_branch": {"1": 25, "2": 30, "3": 25, "4": 2, "5": 1, "6": 1, "7 to 60": 16}, "modes_that_carry_the_most_heat": [{"branch": 3, "at": "q = (1/9, 0, −1/5)", "equivalent_wavevectors": 2, "frequency_cm-1": 40, "speed_km_per_s": 5.1, "lifetime_ps": 12, "percent_of_heat": 4.1}, {"branch": 3, "at": "q = (0, 1/7, 0)", "equivalent_wavevectors": 2, "frequency_cm-1": 40, "speed_km_per_s": 4.6, "lifetime_ps": 11, "percent_of_heat": 3.8}, {"branch": 3, "at": "q = (1/9, 0, 0)", "equivalent_wavevectors": 2, "frequency_cm-1": 44, "speed_km_per_s": 5.1, "lifetime_ps": 8.4, "percent_of_heat": 3.2}, {"branch": 3, "at": "q = (1/9, 1/7, −1/5)", "equivalent_wavevectors": 4, "frequency_cm-1": 61, "speed_km_per_s": 4.9, "lifetime_ps": 4.9, "percent_of_heat": 3.0}, {"branch": 2, "at": "q = (1/9, 0, 0)", "equivalent_wavevectors": 2, "frequency_cm-1": 26, "speed_km_per_s": 3.1, "lifetime_ps": 20, "percent_of_heat": 2.9}, {"branch": 2, "at": "q = (0, 1/7, 0)", "equivalent_wavevectors": 2, "frequency_cm-1": 26, "speed_km_per_s": 3.1, "lifetime_ps": 17, "percent_of_heat": 2.7}, {"branch": 2, "at": "q = (1/9, 1/7, 0)", "equivalent_wavevectors": 4, "frequency_cm-1": 37, "speed_km_per_s": 3.1, "lifetime_ps": 11, "percent_of_heat": 2.6}, {"branch": 3, "at": "q = (0, 1/7, 1/5)", "equivalent_wavevectors": 4, "frequency_cm-1": 62, "speed_km_per_s": 4.6, "lifetime_ps": 4.4, "percent_of_heat": 2.4}], "heat_capacity_weighted_anharmonic_linewidth_percent_of_frequency": 6.6, "cubic_forces_at_classical_thermal_displacements_percent_of_harmonic": 22, "four_phonon_percent_of_heat_carrying_phonons_scattering": 12, "tunnelling_percent_of_conductivity": 28}, "structure": {"cell": {"a": 5.604, "b": 5.929, "c": 9.745, "beta": 124.61}, "sites": [["Na", "2a", 0, 0, 0], ["La", "4e", 0.2317, 0.0641, 0.7476], ["Ru", "2d", 0.5, 0, 0.5], ["O", "4e", 0.1657, 0.1759, 0.4518], ["O", "4e", 0.2692, 0.7221, 0.4393], ["O", "4e", 0.3748, 0.041, 0.2693]], "relaxed_in": "r²SCAN", "starting_structure": "a measured one from the Crystallography Open Database"}, "ground_state": {"method": "r²SCAN", "program": "dft", "energy_above_hull_meV_per_atom": 0, "magnetic_order": "antiferromagnetic"}, "notes_on_the_results": {"notes": ["The direction of the lowest principal value lies 15° from c.", "The conductivity would be 10% higher without four-phonon scattering, and unchanged in the relaxation-time approximation.", "Our own correction for the longest sound waves, which phono3py's mesh samples poorly, gives 14% of the conductivity.", "The grains' walls are taken to scatter every phonon. The conductivity in grains includes 0.47 W/(m K) of tunnelling, which was calculated again with the walls' scattering added to the modes' widths. The values by axis within one grain include tunnelling.", "Tunnelling isn't calculated again for the mean values without four-phonon scattering and with one isotope of each element, but is held at 0.47 W/(m K).", "By the fitted force constants, the lowest optical mode at Γ is 75 cm⁻¹, with 78% of its kinetic energy on La and 12% on Ru; and the lowest mode of the waves that double the cell, at q = (0, 0, 1/2), is 57 cm⁻¹, moving the atoms mostly along a, with 62% of its kinetic energy on La, 17% on Ru and 17% on O. A mode can be low because its atoms are heavy, so these shares needn't show which atom is held most loosely.", "At 600 K its phonons are strongly damped. Heat then also shifts their frequencies, which is left out, and can change the value by a third or more.", "A separate calculation of its harmonic spectrum, by frozen waves, found no imaginary mode at its own wavevectors.", "The remaining notes are on the crystal's structure and ground state.", "Without a U, the gap in r²SCAN of a compound with moments on an open d shell can be several times too narrow.", "The ground state leaves out spin–orbit coupling, which is strong on Ru, and can change or remove the moments, and with them the order and any gap."]}, "run_times": {"this_property": ["Drawing of randomly displaced supercells: 2 s on 4 vCPUs (AMD EPYC).", "r²SCAN single point, 74 runs (spin-polarised): from 13 s (60 atoms, 2×2×2 k-mesh) to 1.9 min (80 atoms, 2×2×2 k-mesh) on 16 vCPUs, summing to 45 min.", "PBEsol+U single point (20 atoms, 36 k-points, spin-polarised): 25 s on 4 vCPUs (AMD EPYC).", "PBEsol+U single point (20 atoms, 150 k-points, spin-polarised): 17 s on 16 vCPUs (AMD EPYC).", "PBEsol+U relaxation (20 atoms, 36 k-points, spin-polarised, 6 steps): 13 s on 16 vCPUs (AMD EPYC).", "PBEsol+U single point with band energies, 2 runs (20 atoms, 150 k-points, spin-polarised): 24 s (bands at 29 k-points) and 42 s (bands at 147 k-points) on 16 vCPUs (AMD EPYC).", "PBEsol+U DFPT permittivity and Born charges with their ground state (20 atoms, 60 k-points, further k-points of its own for the field's response, spin-polarised): 89 s on 16 vCPUs (AMD EPYC).", "phono3py and FourPhonon, phonon Boltzmann transport with three-phonon scattering and randomly sampled four-phonon processes, after a fit of force constants to given forces (20 atoms, 315 three-phonon q-points): 6.3 min on 16 vCPUs (AMD EPYC).", "Together these used 15 vCPU-hours."]}}